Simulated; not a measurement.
{"film": "amorphous In–Ga oxide (In:Ga = 1:5)", "defect": "one or two trapped holes", "series": "Trapped holes in amorphous In–Ga oxide (In:Ga = 1:5), from site to site", "method": "Plane-wave PAW DFT in our DFT code, at the one k-point (¼, ¼, ¼) and at the film's own fixed lattice. r²SCAN found the structures, with the middle of a smooth cutoff at 330 eV in the searches and then at 540 eV. HSE06, DD-PBE0 and HISS are single points at those structures, at 510 eV. DD-PBE0 has 1/ε∞ = 0.298 of exact exchange, by the film's calculated ε∞, and HISS is a double range-separated hybrid. An even number of electrons was relaxed without spin, and then tested for a lower magnetic state in r²SCAN, but not in the hybrids. \"HSE06, relaxed\" is no single point, but has each structure converged again in HSE06. At each charge DFT relaxed starting structures about the site. Where a first round of those gave a form of the wanted sort, with an even number of electrons, a learned potential proposed more. The lowest form of that sort was taken, which needn't be the lowest in the cell. Where hops were searched, it then settled, step by step, into any lower minimum that it reaches with its charge kept, either over less than 0.2 eV or, if that minimum is no hop away, by a way no higher than its lowest hop. The film wasn't annealed about it. No atom comes or goes, and charge 0 is the perfect film. At +2 two O are bonded, as a peroxide. The first starts lay within about 3.5 Å of the chosen O, and were followed wherever they relaxed to. At +1 one hole is trapped, within 4.2 Å of the chosen O, and may lie on other atoms. A single hole counts as trapped if two atoms have at least 0.45 of its spin in r²SCAN, by Hirshfeld's moments. r²SCAN tends to spread a hole, and to distort the film too little about it. It may find none where a hybrid would, and the hybrids' single points may bind one too weakly. That, or a missed form, would make the correlation energy U too low. So a hole was also relaxed in HSE06 directly, with the metals pushed back from one O near the defect, and the spin set there. It began from r²SCAN's lowest minimum, or from the form with no hole, and r²SCAN's starts may include its result. In \"HSE06, relaxed\", levels and comparisons between sites take the lower of the two forms, unless that hole went over 4.2 Å away. Where it's over 0.1 eV the lower, those comparisons leave out the other methods' values that involve this charge, as a film's means always do. They leave out those values in every method where HSE06's hole didn't stay at the defect, and r²SCAN's lies over 0.2 eV above one that spread or went elsewhere. A formation energy has the Fermi level at the same method's conduction edge and has Kumagai and Oba's correction for a charge's images. A level (q/q′) is the Fermi level at which those charges' lowest forms tie. Unless they say otherwise, levels are counted from the same method's conduction edge in the perfect cell, with its atoms at rest, so a positive one is in the band. The valence edge is that cell's highest filled level, and a level under it means that the holes would rather be in the band. Two charges' forms may lie at different places, and what is calculated from both then includes the energy of that move. The edges are from a 2×2×2 mesh through Γ. Electrons that spread over more than a quarter of the atoms are the band's, and give no value. Atoms' charges and spins, lengths and harmonic wavenumbers are r²SCAN's, the last with all but the defect's own atoms held. A free energy adds the ideal gases, those atoms' modes and an O₂'s spin states, less the chosen O's three modes for each O of the film that those atoms include or replace, and no other change in the film's vibrations or edges. To see whether the glass itself had relaxed, each of r²SCAN's forms was undone and relaxed, which can miss a gain. A form one hop away wasn't, and may include one. It's the end of a hop that was recorded, and others may end lower. In, Ga and Zn count as bonded to O, F or N within 2.65, 2.35 and 2.5 Å, and to Cl within 0.35 more. Two anions are bonded within 2.1 Å, or 2.3 with Cl. A metal's count of O leaves out an added O₂. Its bond to O is broken or made if it passes that length by 0.15 Å on both sides. Coordinates are in Å from the middle of the defect's anions, or from the O that has most of a lone hole, as are a form's distances to the chosen site and to other forms. The film's change leaves out any atom that is added or taken out, with its bonds.", "film's_making": "The film is modelled by 8 cubic, periodic and stoichiometric cells of 180 atoms, with no surface and no hydrogen of their own. A learned potential cooled each from a melt, at 10 K/ps from 1,900 to 700 K, at no pressure. r²SCAN relaxed the cells to zero pressure, though a cube keeps a shear stress of about 1 GPa, and aged them: it put a vacancy (neutral, and +2) or a proton at each O, or a hydride beside each metal atom, relaxed, undid that and relaxed again, and kept any form that was over 0.04 eV lower with no O–O or metal–metal bond. A wider search can still find lower ones. A sputtered or ALD film isn't made so, and its structure may differ.", "known_errors": "At 30 sites of ten such defects in three compositions, r²SCAN's search was repeated with up to twice the starts and other random shakes. Of their 55 forms, 51 kept their energy within 0.05 eV. The other four differed by 0.3 to 0.5 eV (20 to 35% of r²SCAN's mean gap), two each way, so a search can miss a lower form. In cells four times as large, relaxed again in r²SCAN at the lower cutoff and with no new search, 55 formation energies moved by 0.13 eV, and 39 levels by 0.12 (root mean squares; both about 9% of that gap). Those of charged added O, of two holes and of two trapped electrons moved by up to 0.5. One lone hole spread further there. At the same structures, 16 r²SCAN levels differed in VASP by 0.04 eV, and 47 formation energies by 0.08 (root mean squares; 3 and 6% of that gap). From each method's conduction edge, 27 two-electron levels of added O, and of N, F or Cl in an O's place, lay on average 0.60 eV higher in r²SCAN than in the RPA with G₀W₀'s edge, and 0.42 higher in HSE06 (20 and 14% of G₀W₀'s gap). DD-PBE0's and HISS's differed from the RPA's by 2 and 4% of it (root mean squares).", "lab_check": "No energy or level of this defect in an amorphous film was compared with a measurement, so those and their trends with composition are unchecked. We found no sound measured energy of a peroxide of In, Ga or Zn. In crystals, the enthalpies of making Li₂O₂, SrO₂ and BaO₂ from their metals' oxides and O₂ were compared with measured ones, at 298 K and with r²SCAN's harmonic modes. HSE06's were too high by 0.29 eV for each added O (a root mean square; 49% of their size), which misses our bar of 0.2 eV, DD-PBE0's by 49%, HISS's by 41% and r²SCAN's by 27%. HSE06's changes between metals were off by 17% of the measured changes, within our bar of 50%. In crystalline β-Ga₂O₃ a spin resonance is put down to a hole that traps itself on one O, though that is disputed. r²SCAN's search found none there, which is a miss. HSE06's direct relaxation was added after that, and so doesn't count, but traps one, with its level 0.14 eV (3% of the gap) over the valence edge. HSE06's gap of amorphous InGaZnO₄ is 21% under measured ones, and DD-PBE0's and HISS's are 8 to 9% over.", "cell": {"atoms": "In12 Ga60 O108", "side_Å": 13.06, "film's_density_g/cm³": 5.5}, "site": "cell 3, site 177, an O that was chosen for having the largest share of its cell's highest filled level in r²SCAN, though its defect then led to a lower form of the cell", "that_O_in_the_perfect_film": {"its_metals_(and_how_many_O_each_has)": "Ga at 1.77 Å (4 O), Ga at 1.78 Å (4 O)", "Bader_charge_e": -1.32, "electron's_potential_energy_over_the_mean_at_O_eV": 1.32, "atoms_within_3.5_Å_of_it_xyz": "O 0.00 0.00 0.00; Ga 0.47 0.63 -1.58; Ga -0.29 -1.69 0.47; O 1.32 2.18 -0.98; O 0.35 1.61 2.21; O 0.49 -1.81 2.14; O -2.09 -1.98 -0.01; Ga 1.35 2.39 0.87; O -2.16 1.92 0.29; O 1.39 -0.68 -2.56; O -1.06 1.11 -2.60; O 0.48 -2.96 -0.76; In -1.73 1.40 2.30; O -2.28 -0.56 2.26; Ga 0.86 0.06 3.17; Ga -2.30 1.97 -1.58"}, "cell's_gap_eV": {"r²SCAN": 1.99, "HSE06": 3.1, "DD-PBE0": 4.3, "HISS": 4.14, "HSE06, relaxed": 3.15}, "calculated_static_permittivity_in_the_correction": 11.8, "charges": [{"charge": "+2", "starting_structures": "49, of which 1 shared their charge with a band, or had no bond to hold it", "it_is": "a peroxide ion", "bonds": ["O–O at 1.469 Å"], "its_anions": [{"atom": "O", "its_metals_(and_how_many_O_each_has)": "Ga at 1.93 Å (4 O), In at 2.31 Å (5 O)", "Bader_charge_e": -0.69}, {"atom": "O", "its_metals_(and_how_many_O_each_has)": "Ga at 1.94 Å (4 O), Ga at 1.95 Å (4 O)", "Bader_charge_e": -0.73}], "from_the_chosen_site_Å": 1.16, "film's_change": {"furthest_move": "O by 1.13 Å", "move_over_0.5_Å": "3 O and 2 Ga", "bonds_broken": "2 Ga–O", "bonds_made": "1 Ga–O"}, "atoms_within_3.5_Å_xyz": "O -0.58 0.43 0.15; O 0.58 -0.43 -0.15; Ga 1.52 0.30 -1.68; Ga -1.33 1.28 -1.40; Ga 0.59 -2.23 0.62; In -0.73 0.75 2.44; O -0.08 0.63 -2.60; O 1.38 1.00 2.20; O -1.13 -2.63 0.09; O -1.17 -1.24 2.32; O 2.38 1.65 -0.79; Ga 2.51 1.94 1.07; O 1.55 -2.17 2.15; O -3.12 0.92 -1.11; O -0.99 3.07 -1.30", "its_own_atoms'_wavenumbers_cm⁻¹": [904, 632, 522, 303, 249, 176], "formation_energy_eV": {"r²SCAN": 3.61, "HSE06": 4.04, "DD-PBE0": 5.07, "HISS": 4.98, "HSE06, relaxed": 4.1}, "of_which_the_images'_correction_in_r²SCAN_eV": 0.48}, {"charge": "+1", "starting_structures": "11", "atoms_with_at_least_0.1_of_the_hole's_spin": [{"atom": "O", "its_metals_(and_how_many_O_each_has)": "Ga at 1.89 Å (4 O), Ga at 1.98 Å (5 O)", "Bader_charge_e": -0.91, "spin": 0.63}, {"atom": "O", "its_metals_(and_how_many_O_each_has)": "Ga at 1.82 Å (4 O), Ga at 1.88 Å (5 O), Ga at 2.01 Å (5 O)", "Bader_charge_e": -1.16, "spin": 0.28, "from_the_first_Å": 2.27}], "from_the_chosen_site_Å": 3.06, "film's_change": {"furthest_move": "O by 0.46 Å", "bonds_broken": "1 Ga–O"}, "atoms_within_3.5_Å_xyz": "O 0.00 0.00 0.00; Ga -0.79 0.48 -1.65; Ga 1.97 0.14 -0.08; O 1.39 -1.76 -0.37; O 1.89 1.95 0.48; O -0.35 2.18 -1.91; O -0.86 1.73 2.22; O 0.04 -0.73 -2.86; Ga 0.67 -2.71 1.01; Ga -2.37 0.62 1.74; Ga 0.44 2.70 1.35; O 2.48 -0.06 -1.83; O -2.63 1.63 0.15; Ga 1.46 -1.81 -2.25; O -1.70 -0.93 2.63; O -1.11 -2.99 0.92; O -2.57 0.26 -2.11; O 1.21 -1.92 2.58", "formation_energy_eV": {"r²SCAN": 1.87, "HSE06": 2.28, "DD-PBE0": 2.81, "HISS": 2.81, "HSE06, relaxed": 2.31}, "of_which_the_images'_correction_in_r²SCAN_eV": 0.12, "the_hole_as_it_relaxed_in_HSE06_directly,_with_that_method's_lengths_and_spins": {"atoms_with_at_least_0.1_of_the_hole's_spin": [{"atom": "O", "its_metals_(and_how_many_O_each_has)": "Ga at 1.90 Å (4 O), Ga at 1.99 Å (5 O)", "spin": 0.7}, {"atom": "O", "its_metals_(and_how_many_O_each_has)": "Ga at 1.82 Å (4 O), Ga at 1.87 Å (5 O), Ga at 2.00 Å (5 O)", "spin": 0.24, "from_the_first_Å": 2.25}], "from_the_chosen_site_Å": 3.04, "from_the_other_charges'_forms_Å": {"+2": 3.8}, "film's_change": {"furthest_move": "O by 0.46 Å", "bonds_broken": "1 Ga–O"}, "formation_energy_eV": {"HSE06, relaxed": 2.31}}}], "between_the_charges'_forms_in_r²SCAN_Å": {"+2 and +1": 3.8}, "levels_from_the_conduction_edge_eV": {"(+2/0)": {"r²SCAN": -1.8, "HSE06": -2.02, "DD-PBE0": -2.53, "HISS": -2.49, "HSE06, relaxed": -2.05}, "(+2/+1)": {"r²SCAN": -1.73, "HSE06": -1.76, "DD-PBE0": -2.26, "HISS": -2.16, "HSE06, relaxed": -1.79}, "(+1/0)": {"r²SCAN": -1.87, "HSE06": -2.28, "DD-PBE0": -2.81, "HISS": -2.81, "HSE06, relaxed": -2.31}}, "those_levels_over_the_valence_edge_eV": {"(+2/0)": {"r²SCAN": 0.19, "HSE06": 1.09, "DD-PBE0": 1.77, "HISS": 1.65, "HSE06, relaxed": 1.1}, "(+2/+1)": {"r²SCAN": 0.26, "HSE06": 1.35, "DD-PBE0": 2.04, "HISS": 1.97, "HSE06, relaxed": 1.36}, "(+1/0)": {"r²SCAN": 0.12, "HSE06": 0.82, "DD-PBE0": 1.49, "HISS": 1.32, "HSE06, relaxed": 0.84}}, "correlation_energy_U,_the_second_electron's_level_less_the_first's_eV": {"r²SCAN": -0.14, "HSE06": -0.52, "DD-PBE0": -0.55, "HISS": -0.65, "HSE06, relaxed": -0.51}, "notes": ["Adding this defect and undoing it lowered the cell by 0.38 eV in r²SCAN, so the search began again from the lower cell, in which the chosen O may have moved, and all values are counted from that."], "note_on_the_runs": "A run of rough relaxations has up to four, with the time of all and the steps of the longest.", "run_times": ["rough r²SCAN relaxations of a search, in our DFT code, 100 runs (180 atoms): 82 to 3,357 s each on 4 vCPUs (AMD EPYC, Intel Xeon).", "relaxations with a learned potential, and not DFT, 4 runs (180 atoms): 7 to 9 s each on one shared H100.", "r²SCAN relaxation and single point, in our DFT code, 6 runs (180 atoms): 192 to 509 s each on 8 vCPUs (AMD EPYC, Intel Xeon).", "single points in HSE06, DD-PBE0, HISS, with the search for lower states, in our DFT code, 3 runs (180 atoms): 41 to 107 s each on one H100.", "HSE06 relaxation and single point, in our DFT code, 4 runs (180 atoms): 23 to 52 s each on one H100.", "r²SCAN force constants by finite differences, in our DFT code, 2 runs (180 atoms): 387 to 393 s each on 8 vCPUs (AMD EPYC, Intel Xeon).", "single points in r²SCAN, HSE06, DD-PBE0, HISS, with the search for lower states, in our DFT code (180 atoms): 135 s on one H100.", "single points in HSE06, with the search for lower states, in our DFT code (180 atoms): 50 s on one H100."]}